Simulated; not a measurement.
{"formula": "TaMo3B2C2", "space_group": "Amm2", "property": "surface energy and work function", "of": {"face": "(0 1 1)", "terminations": ["B, with B at 0.18 Å and Ta at 0.65 Å beneath it as cut", "Mo, with C at 0.38 Å, Mo at 0.76 Å and Mo at 1.20 Å beneath it as cut"]}, "method": {"name": "r²SCAN on a slab", "program": "dft", "known_error": "In our r²SCAN tests, work functions were 0.2 eV too low on average and up to 0.7 (37 faces of 16 crystals), and five elements' mean surface energies within 21% of measurement; compounds' are untested."}, "notes": ["The surface stress is rough: in our test on one face of a metal, it went from 0.8 to 1.9 N/m with the mesh and the thickness.", "The cut breaks 25.5 Mo–B (2.30 to 2.68 Å), 18.2 Mo–Mo (2.92 to 3.12 Å), 14.6 Ta–Mo (2.98 to 3.20 Å), 7.3 Mo–C (2.20 Å), 7.3 Ta–C (2.20 Å) and 3.6 Ta–Ta (3.12 Å) bonds per nm², for the two new faces together.", "The slab's two sides differ, so its energy and stress are their means, and any pair of numbers is in the order of the terminations.", "The slab is bare and stoichiometric. A learned potential (PET-OMat) chose its cut and starting positions, from which r²SCAN relaxed it, with its middle held. A reconstruction may have been missed, and no other thickness was tried.", "The values leave out spin–orbit coupling."], "structure": {"cell": {"a": 3.093, "b": 3.117, "c": 17.464}, "sites": [["Ta", "2a", 0, 0, 0], ["Mo", "2a", 0, 0, 0.244], ["Mo", "2b", 0.5, 0, 0.3847], ["Mo", "2b", 0.5, 0, 0.6336], ["B", "2a", 0, 0, 0.8452], ["B", "2b", 0.5, 0, 0.7871], ["C", "2a", 0, 0, 0.1256], ["C", "2b", 0.5, 0, 0.5084]], "relaxed_in": "r²SCAN", "starting_structure": "a calculated one from the Materials Project", "slab": {"atoms": 32, "thickness_A": 12.3, "surface_cell": {"a": 3.09, "b": 8.87, "gamma": 90.0}}}, "values": {"mean_surface_energy_J_per_m2": 3.49, "work_function_eV": [4.32, 4.32], "mean_tensile_surface_stress_averaged_over_directions_N_per_m": 1.3, "outer_atoms_move_out_from_slab_middle_A": [{"B": -0.13}, {"Mo": -0.24}]}, "ground_state": {"method": "r²SCAN", "program": "dft", "energy_above_hull_meV_per_atom": 34, "magnetic_order": "none"}, "notes_on_the_results": {"notes": ["Another cut of this face gives 3.51 J/m², as the mean of its two sides."]}, "run_times": {"this_property": ["The learned potential PET-OMat, first guess at the structure, which DFT may not use (8 atoms): 8 s on 4 vCPUs (Intel Xeon).", "The learned potential PET-OMat, screening and relaxations of candidate slabs, 3 runs (at most 112 atoms): from 26 s (1 face) to 2.8 min (15 faces) on 16 vCPUs (AMD EPYC), summing to 4.5 min.", "r²SCAN relaxation in a fixed cell, 4 runs (cell with vacuum): from 11 s (16 atoms, 144 k-points, 5 steps) to 68 s (32 atoms, 60 k-points, 6 steps) on 16 vCPUs, summing to 3.4 min.", "r²SCAN single point, 6 runs: from 26 s (8 atoms, 2,646 k-points) to 3.1 min (32 atoms, 126 k-points, cell with vacuum) on 16 vCPUs (Intel Xeon), summing to 6.8 min.", "r²SCAN single point (8 atoms, 2,592 k-points): 89 s on 4 vCPUs (Intel Xeon 6975P-C).", "Together these used 4.0 vCPU-hours.", "These runs were for 4 cuts of its faces together."]}}